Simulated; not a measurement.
{"formula": "C8H16CuF6N4O4V", "space_group": "P2/c", "property": "Bader charges", "method": {"name": "r²SCAN+rVV10, with Bader's analysis of the density", "program": "our DFT code", "known_error": "In our tests on over 100 crystals, our DFT code's and VASP's mean charges of an element differed by 0.01 e in the median, and by about 0.3 e at most, in perchlorates, where our DFT code's match a calculation with all the electrons."}, "notes": ["Sites are numbered by element in the order of the structure's list, and are given only where an element's atoms differ by 0.05 e or more.", "A Bader charge is not an oxidation state: in a salt it's usually smaller, and in an alloy it also counts how the atoms share the space.", "Our own script averages the atoms' charges, and gives any maximum of the density on a bond between two like atoms of a non-metal or metalloid to those atoms.", "The remaining notes are on the crystal's structure and ground state.", "Without a U, the gap in r²SCAN+rVV10 of a compound with moments on an open d shell can be several times too narrow.", "r²SCAN+rVV10 can choose the wrong magnetic order, or give one to a crystal that really has none."], "caution": "The crystal's structure or ground state is in some doubt; see the notes after the results.", "structure": {"cell": {"a": 8.31, "b": 9.718, "c": 9.62, "beta": 91.9}, "sites": [["N", "4g", 0.0016, 0.1007, 0.1016], ["N", "4g", 0.0036, 0.3974, 0.1002], ["H", "4g", 0.1626, 0.2955, 0.5305], ["H", "4g", 0.1694, 0.4773, 0.7081], ["H", "4g", 0.1851, 0.0084, 0.8116], ["H", "4g", 0.1877, 0.19, 0.9941], ["H", "4g", 0.371, 0.0689, 0.666], ["H", "4g", 0.3717, 0.3512, 0.9502], ["H", "4g", 0.3766, 0.1671, 0.545], ["H", "4g", 0.3803, 0.4709, 0.8478], ["Cu", "2e", 0, 0.2503, 0.25], ["V", "2f", 0.5, 0.2344, 0.25], ["C", "4g", 0.0893, 0.3865, 0.5152], ["C", "4g", 0.0931, 0.4891, 0.6155], ["C", "4g", 0.1014, 0.0047, 0.8952], ["C", "4g", 0.1029, 0.1058, 0.9968], ["O", "4g", 0.3024, 0.131, 0.6115], ["O", "4g", 0.3041, 0.4117, 0.8936], ["F", "2f", 0.5, 0.0423, 0.25], ["F", "2f", 0.5, 0.425, 0.25], ["F", "4g", 0.2786, 0.2359, 0.266], ["F", "4g", 0.4679, 0.2304, 0.0614]], "relaxed_in": "r²SCAN+rVV10", "starting_structure": "a measured one from the Crystallography Open Database"}, "values": {"mean_charges_e": {"N": -1.31, "H": 0.39, "Cu": 1.19, "V": 2.42, "C": 0.57, "O": -1.24, "F": -0.7}, "charges_of_unlike_sites_e": {"H1": 0.17, "H2": 0.17, "H3": 0.15, "H4": 0.15, "H5": 0.62, "H6": 0.61, "H7": 0.61, "H8": 0.62}, "mean_basin_volumes_Å3": {"N": 11.6, "H": 3.5, "Cu": 9.6, "V": 6.4, "C": 9.3, "O": 21.2, "F": 15.2}}, "ground_state": {"method": "r²SCAN+rVV10", "program": "our DFT code", "energy_above_hull_meV_per_atom": 207, "magnetic_order": "antiferromagnetic", "kind_of_order_is_decided_in_this_method": false}, "notes_on_the_results": {"notes": ["The basins leave out 5% of the cell, where the density is under 0.001 electrons per bohr³.", "The remaining notes are on the crystal's structure and ground state.", "The crystal's relaxation began in space group P4/nbm with 80 atoms in the primitive cell, and didn't keep that symmetry.", "The magnetic order is undecided, since the lowest states are too close to rank with confidence."]}, "run_times": {"this_property": ["Our DFT code, r²SCAN+rVV10 single point with Bader charges (160 atoms, 32 k-points, spin-polarised): 59 min on 16 vCPUs (Intel Xeon)."]}}